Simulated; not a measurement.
{"formula": "BaCeP2", "space_group": "R-3m", "property": "spin–orbit splittings at the band edges", "method": {"name": "r²SCAN with spin–orbit coupling", "program": "dft", "known_error": "In our tests on 11 semiconductors with no atom heavier than tellurium, r²SCAN's split-off energies were typically 5% under the measured ones (in Carrier and Wei, arXiv:cond-mat/0403409), while its gaps are usually too narrow, and its spin splittings have had only one test against measurement (Sakano et al., arXiv:1205.3005)."}, "notes": ["The bands, and so the gap, were made self-consistent with spin–orbit coupling, with no atom moved.", "The crystal has an inversion, which with time reversal keeps every level twofold, so no band's spins are split.", "Coordinates of k are in the reciprocal axes of the conventional cell.", "The remaining notes are on the crystal's structure and ground state.", "r²SCAN leaves the 4f electron of trivalent Ce at the Fermi level, which can make an insulator a metal. A partly filled 4f shell has several states in r²SCAN, and a calculation can end in one that is up to 0.1 eV per atom above the lowest."], "caution": "The crystal's structure or ground state is in some doubt; see the notes after the results.", "values": {"r²SCAN_gap_without_the_coupling_eV": 0.84, "r²SCAN_gap_with_the_coupling_eV": 0.78, "valence_top_at": "Γ", "conduction_bottom_at": "zone-boundary point k = (0, 0, 1.5)", "valence_spin_splitting_meV": 0, "valence_spin_splitting_coefficient_α_eV_Å": 0, "conduction_spin_splitting_meV": 0, "conduction_spin_splitting_coefficient_α_eV_Å": 0}, "structure": {"cell": {"a": 4.275, "c": 21.767}, "sites": [["Ba", "3a", 0, 0, 0], ["Ce", "3b", 0, 0, 0.5], ["P", "6c", 0, 0, 0.2347]], "relaxed_in": "r²SCAN+rVV10", "starting_structure": "a calculated one from the Alexandria database"}, "ground_state": {"method": "r²SCAN+rVV10", "program": "dft", "energy_above_hull_meV_per_atom": 36, "magnetic_order": "none"}, "notes_on_the_results": {"notes": ["Without the coupling, the valence edge at Γ has three levels within 101 meV. With it, the second pair of levels there lies 19 meV lower than the first, and the third 109 meV lower. The closest fit to one threefold level has a split-off energy of 28 meV. That doesn't count as a value, since unrelated levels can fit so small an energy by chance.", "Without the coupling, the conduction edge isn't a threefold level that lies clear of the other bands, so it gets no split-off energy.", "The remaining notes are on the crystal's structure and ground state.", "At its size, the gap in r²SCAN+rVV10 is typically 20 to 40% too narrow, by our tests, and can be under half the real one.", "Its Ce comes out tetravalent, with no moment, which is doubtful in a compound without N, O, F or Cl: in our tests Ce was trivalent in all 30 such compounds that had a gap and a measured structure, though most of their formulas ask for that. So the real crystal, if it exists, may have moments on Ce, and then a narrower gap or none, whatever the method's usual error."]}, "run_times": {"this_property": ["r²SCAN single point, 2 runs (4 atoms): 5 s (108 k-points) and 8 s (392 k-points) on 4 vCPUs (Intel Xeon).", "r²SCAN single point with band energies, 2 runs (4 atoms, 242 k-points): 12 s (bands at 30 k-points) and 21 s (bands at 150 k-points) on 4 vCPUs (Intel Xeon).", "r²SCAN+SOC single point with band energies (4 atoms, 196 k-points, with a search for the band edges over many further k-points): 6 s on 16 vCPUs (Intel Xeon).", "Together these used 4.7 vCPU-minutes."]}}